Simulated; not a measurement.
{"material": "amorphous Zr₆₂Ba₃₈ oxide", "nominal_atomic_percent": {"Ba": 14.5, "O": 61.83, "Zr": 23.66}, "how_its_cells_were_made": "The learned potential PET-MAD-S 1.6 cooled 6 melts of about 101 atoms (starting temperature 4200 to 4400 K) at 92 to 97 K/ps, with its pressure corrected to DFT's, to 45% of their starting temperature, and then to 300 K in a few ps. VASP, in r²SCAN+rVV10 without spin, then relaxed each glass's atoms and volume at 0 K. Springs kept the hot anions from pairing. So fast a quench leaves more disorder than a real glass has, and the composition may really crystallise or unmix.", "cell": "Number 2 of 6. One cell's values scatter about the glass's.", "atoms_in_the_cell": {"Ba": 14, "O": 62, "Zr": 24}, "structure": {"method": "A learned potential's quench, last relaxed in r²SCAN+rVV10 by our DFT code.", "cubic_cell_side_angstrom": 11.82, "positions_angstrom": {"Ba": [[1.45, 8.68, 9.98], [3.13, 6.72, 3.08], [4.23, 10.91, 0.03], [1.32, 11.09, 2.12], [7.74, 4.64, 9.8], [3.75, 1.67, 3.32], [7.24, 7.34, 0.95], [11.6, 4.8, 4.14], [5.64, 4.41, 5.77], [10.73, 1.54, 10.47], [9.01, 10.56, 0.54], [9.81, 9.78, 7.71], [8.51, 10.61, 4.35], [1.38, 3.46, 8.03]], "O": [[6.56, 0.13, 11.62], [5.76, 7.09, 7.62], [11.04, 0.23, 0.92], [9.34, 5.43, 5.46], [8.11, 3.18, 6.3], [0.19, 6.13, 1.83], [3.16, 4.95, 9.94], [0.1, 5.43, 6.96], [8.25, 8.42, 5.79], [7.49, 0.27, 7.49], [9.63, 3.26, 3.25], [4.73, 2.05, 6.94], [8.78, 2.26, 0.46], [11.07, 10.66, 5.38], [9.83, 8.01, 0.33], [5.06, 6.84, 10.24], [8.77, 0.82, 2.87], [6.58, 6.76, 4.69], [0.13, 1.21, 3.73], [0.39, 8.49, 6.83], [0.3, 6.3, 10.59], [3.8, 11.36, 6.24], [7.23, 4.39, 0.64], [5.02, 5.98, 1.32], [4.05, 10.85, 2.8], [10.8, 8.69, 9.65], [9.6, 3.18, 8.64], [9.62, 5.96, 8.57], [0.91, 3.24, 10.72], [10.6, 0.55, 7.75], [2.46, 10.96, 9.52], [3.12, 1.97, 9.33], [8.85, 11.31, 9.92], [4.96, 2.95, 11.02], [9.38, 1.07, 5.46], [5.08, 0.19, 8.68], [6.9, 9.58, 8.1], [1.94, 9.87, 4.36], [11.62, 9.24, 2.64], [5.54, 4.31, 8.41], [2.8, 1.37, 0.74], [4.2, 4.21, 3.48], [6.01, 10.28, 5.36], [2.8, 7.47, 8.26], [10.64, 7.46, 4.27], [11.19, 3.34, 1.29], [4.36, 8.2, 5.01], [11.11, 2.92, 6.3], [8.59, 8.5, 2.81], [9.12, 5.96, 2.48], [2.46, 4.61, 0.66], [7.99, 7.25, 10.24], [7.11, 4.0, 3.58], [9.97, 5.12, 11.59], [5.66, 2.28, 1.73], [1.46, 1.0, 6.93], [7.02, 1.91, 9.68], [6.22, 9.61, 10.68], [2.91, 7.82, 0.32], [1.43, 7.06, 4.82], [3.06, 5.23, 6.87], [6.37, 1.29, 4.76]], "Zr": [[3.69, 6.15, 11.62], [3.9, 10.08, 4.62], [6.96, 11.32, 9.52], [11.52, 0.87, 5.86], [0.33, 4.86, 0.16], [2.98, 0.26, 8.08], [6.23, 8.28, 6.02], [2.84, 2.87, 11.31], [6.47, 8.11, 9.39], [8.58, 6.94, 4.38], [8.14, 2.33, 4.34], [4.11, 5.92, 8.45], [6.79, 2.06, 0.04], [10.03, 4.63, 7.13], [5.76, 0.32, 6.41], [10.18, 7.0, 10.3], [10.56, 1.59, 2.3], [5.14, 2.42, 8.96], [5.73, 4.22, 2.22], [10.61, 7.62, 2.13], [1.53, 6.82, 6.77], [0.2, 8.93, 4.84], [8.96, 1.67, 7.42], [9.15, 4.22, 1.39]]}}, "density": {"method": "The volume that VASP's r²SCAN+rVV10 gave after the learned potential's quench.", "known_error": "It was 4% from the measured density (root mean square) in 45 oxide glasses and dense films.", "g_per_cm3": 5.13}, "thermal_conductivity": {"method": "Calculated by the harmonic theory of Allen and Feldman, in r²SCAN+rVV10 without spin, by our plane-wave PAW DFT code. That relaxed the cell's atoms again at its volume, to 0.003 eV/Å, and found its force constants by perturbation theory, at 500 eV and Γ. They were interpolated to 4×4×4 wavevectors, with the long-ranged forces of the Born charges. A mode's diffusivity sums its couplings to the others by the heat flux, and we gave that sum's delta function a Gaussian's standard deviation of 0.95 meV, which is four spacings of the lower half of the modes. The modes have Bose–Einstein statistics, and the structure is frozen at every temperature. Anharmonicity, the long free paths of sound waves, any electrons' heat and a film's interfaces are left out.", "known_error": "It usually reads low, and it failed its check on films. For about 55 bulk oxide glasses at room temperature, it gave a median 0.8 of the measured value, and 0.65 to 1.1 for eight in ten. About a quarter of those were measured as diffusivities, which we multiplied by our own heat capacities. For 19 oxide and nitride films the median was 0.8 too, but that range was 0.5 to 1.6, and it predicted the changes between one laboratory's films no better than assuming none. In–Zn and In–Ga–Zn oxides read 0.45 to 0.75, and no oxide of Hf or Zr could be checked. Other temperatures are nearly unchecked, and the cold values can be much lower still, as Si₃N₄'s was at 100 K.", "at_300_k_w_per_m_k": 0.631, "along_x_y_and_z_at_300_k_w_per_m_k": [0.648, 0.642, 0.604], "by_temperature_w_per_m_k": {"100 K": 0.342, "150 K": 0.457, "200 K": 0.537, "250 K": 0.593, "300 K": 0.631, "400 K": 0.678, "500 K": 0.703, "600 K": 0.718}}, "dielectric_response": {"method": "Perturbation theory in r²SCAN+rVV10 by our DFT code, on a shifted 2×2×2 mesh, with the ions' part from the harmonic modes at Γ. One soft mode can dominate that part in a cell.", "known_error": "These weren't themselves checked against measurements. In 356 oxide cells both constants were a median 2% above those of a method in VASP, whose static constant erred by about 25% against measured oxides. That one was 1.6 to 1.8 times too high for five of nine films with much La or Zr, and only 0.4 to 0.6 of the four highest measured constants, those of Nb₂O₅, SrTa₂O₆, LaLuO₃ and a bismuth borate.", "electronic_dielectric_constant": 3.83, "static_dielectric_constant": 18.4, "mean_born_charges_e": {"Ba": 2.77, "O": -2.45, "Zr": 4.71}}, "run_times": ["r²SCAN+rVV10 relaxation, perturbation theory with a field and Allen–Feldman sums in our DFT code (100 atoms): 743 s on 16 vCPUs (AMD EPYC)."]}